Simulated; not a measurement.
{"step": "MoO2(NH2)Cl2* → MoO2(NH2)Cl* + Cl*", "face": "β-Mo₂N(001)", "about": "Part of a network of reactions for the thermal atomic layer deposition of Mo2N on itself. The slab was cut from the crystal at rev-vdW-DF2's lattice (a = 4.244, c = 7.987 Å), and is 10.3 Å thick, with its lowest 67% of atoms held and Mo and N outermost. In rev-vdW-DF2 it had the lowest surface energy of 12 endings with the film's own formula, of 8 low-index faces that aren't polar, each in its smallest cell. In rev-vdW-DF2's tests of this slab with Cl, CO and an adatom, a finer k-mesh than the energies' moved an energy of adsorption by up to 0.03 eV (1.3%), a wider cell (where the site was the same) by 0.01 eV (0.4%), and more held layers by 0.01 eV (0.6%), where the percentages are of those energies' mean size. In rev-vdW-DF2 3.5% of the bulk crystal's phonon modes are imaginary, down to 125i cm⁻¹, so it may distort, though this slab didn't. By that functional's static energies this ending would take up more N wherever the film is stable, so a lone fragment here binds to a face that would probably be partly covered. Vibrations are taken on a rigid slab, so by the reduced mass the stretch of a bond to one of its N, other than H's, can be a quarter or more too low. The film is taken to be this form of the crystal, though it may grow in another, or be amorphous.", "method": "Plane-wave PAW DFT in our DFT code. rev-vdW-DF2 made the structures and vibrations, from starts that learned potentials proposed, and r²SCAN+rVV10, optB88-vdW and RPBE are single points on those structures. optB88-vdW is close kin to rev-vdW-DF2, so their agreement shows little, and RPBE has no dispersion, so it binds large fragments too weakly. A star marks what is adsorbed. Each fragment is alone in its cell on a clean face, where a film that grows is crowded and rough. Energies are electronic, with no zero-point energy unless they say so. The slab is Mo72N36, with its lowest 72 atoms held, in a cell of 1.08 nm² by 27.5 Å, with a dipole correction. Its k-mesh is 2×2 shifted for structures and 3×3 shifted for energies, which are extrapolated from a Gaussian smearing of 0.2 eV. Each energy had a search for lower electronic states. rev-vdW-DF2's also tested for a magnet, and the other methods have spin only where it found one. Wavenumbers are with the slab held still, so by the reduced mass the stretch of a bond to one of its atoms is too low, by up to about half where that atom is much the lighter. Reactants and products are each at their lowest found, and apart, from runs that aren't among those timed here. Atoms count as bonded within 1.22 times the sum of their covalent radii plus 0.1 Å, and hollows of different stacking aren't told apart.", "search": "The learned potential PET-MAD began 18 scans and 40 guesses with the bonds half made, and refined the lowest, which it also tried at 24 other places. Another learned potential climbed from 32 copies of the lowest tops. DFT tried 3 of the lowest paths, and a lower one may exist. Moves between sites and conformers are taken to be faster than the step. One calculator jumped between all these structures, which is the likely cause of any warning on its trajectory's energy.", "known_errors": ["Against 15 barriers of small molecules on Ru, Rh, Ir and NiAl, derived from measurements (three are those of functionals that match molecular beams, one of them RPBE), the mean absolute error was 0.41 eV (46% of the mean size) in rev-vdW-DF2, 0.50 (55%) in r²SCAN+rVV10, 0.35 (39%) in optB88-vdW and 0.16 (18%) in RPBE. On average rev-vdW-DF2 put the 7 from the gas 0.56 eV (77%) too low, the 5 splittings on the surface 0.29 eV (31%) too low and the 3 recombinations 0.28 eV (22%) too high. In rev-vdW-DF2, 29 differences between them of over 0.2 eV (0.87 on average) were 58% off, and 86% had the right sign. So rev-vdW-DF2 missed our pass mark (0.2 eV and 25%, with differences under 50% off and 85% right in sign). RPBE met it. Trends between faces are barely tested. No measured case had a halogen, a precursor or a large ligand, or was on Mo or a silicide.", "In all 26 whole reactions that were checked against tabulated enthalpies (of metal halides, carbonyls and RuO₄), all four methods put the way from the gaseous precursor to the film too far uphill, by a mean 1.6 to 1.9 eV a molecule (47% to 57% of the mean size). Their spread doesn't show this error, and how it's shared among the steps is unknown.", "A random 162 steps were searched again on PET-MAD alone, about three times as hard and from another seed. In rev-vdW-DF2 its top was over 0.1 eV lower (about 14% of a typical barrier) in 24, and that much higher in 11. Only 10 of the lower ones were converged saddles that lead to the products, and those were at most 0.5 eV lower.", "As a test of the program alone, VASP made r²SCAN+rVV10 single points on the same structures for 1099 steps of smaller fragments without spin. Its barriers differed from our DFT code's by a mean 0.004 eV (0.6% of their mean size), and by at most 0.03."], "outcome": "The top is a saddle that was converged on DFT's forces, with a negative curvature along its mode. DFT relaxations from its two sides gave the structures before and after it. Those could stop at 0.05 eV/Å, so either may be a shelf and no true minimum.", "top_above_the_reactants_eV": {"rev-vdW-DF2": 0.09, "r²SCAN+rVV10": 0.08, "optB88-vdW": 0.08, "RPBE": 0.07, "range": "0.02 eV, of values near zero (0.01 eV without RPBE)"}, "reaction_energy_eV": {"rev-vdW-DF2": -1.18, "r²SCAN+rVV10": -1.19, "optB88-vdW": -1.16, "RPBE": -0.93, "range": "0.26 eV, 23% of their mean size (0.03 eV without RPBE)", "signs": "agree"}, "rates": {"about": "By transition-state theory, at kT/h over the highest in free energy of the top and the two sides, with no tunnelling, diffusion or count of equivalent paths. Where two fragments meet, a constant is per site, and is to be multiplied by both coverages. The adsorbate's atoms vibrate harmonically on a rigid slab, with imaginary modes and those under 50 cm⁻¹ raised to that, which understates the entropy of what is loosely bound.", "°C": [200, 300, 400], "forward": {"rev-vdW-DF2_zero_point_change_to_the_top_eV": -0.01, "rev-vdW-DF2_prefactor_over_the_top_at_300_°C_per_s": "5.7e+12", "log10_rate_constant_per_s": {"rev-vdW-DF2": [11.9, 12.0, 12.2], "r²SCAN+rVV10": [12.0, 12.2, 12.3], "optB88-vdW": [12.1, 12.2, 12.3], "RPBE": [12.1, 12.2, 12.3], "range": [0.2, 0.2, 0.1], "range_without_RPBE": [0.2, 0.2, 0.1]}}, "backward": {"rev-vdW-DF2_zero_point_change_to_the_top_eV": -0.01, "rev-vdW-DF2_prefactor_over_the_top_at_300_°C_per_s": "7.7e+12", "log10_rate_constant_per_s": {"rev-vdW-DF2": [-0.6, 1.8, 3.4], "r²SCAN+rVV10": [-0.6, 1.8, 3.4], "optB88-vdW": [-0.2, 2.1, 3.7], "RPBE": [2.4, 4.2, 5.5], "range": [3.0, 2.4, 2.1], "range_without_RPBE": [0.4, 0.3, 0.3]}}}, "in_rev-vdW-DF2": {"apart": {"MoO2(NH2)Cl2*": "Mo to 4 Mo; Cl to 1 Mo; N to 1 Mo; O to 1 Mo (×2)", "MoO2(NH2)Cl*": "Mo to 4 Mo; Cl to 1 Mo; N to 1 Mo; O to 1 Mo (×2)", "Cl*": "Cl to 2 Mo"}, "along_the_path": {"before": {"eV_against_the_top_on_the_structures_mesh": -0.1, "parting_Mo1–Cl2_Å": 2.64, "bonded": "Mo to 4 Mo; Cl to 1 Mo; N to 1 Mo; O to 1 Mo (×2)"}, "top": {"eV_against_the_top_on_the_structures_mesh": 0.0, "parting_Mo1–Cl2_Å": 3.15, "bonded": "Mo to 4 Mo; Cl to 1 Mo; N to 1 Mo; O to 1 Mo (×2)"}, "after": {"eV_against_the_top_on_the_structures_mesh": -0.28, "parting_Mo1–Cl2_Å": 4.04, "bonded": "Mo to 4 Mo; Cl to 2 Mo; N to 1 Mo; O to 1 Mo (×2)"}}, "at_the_top": {"bonds_to_the_slab_Å": {"Mo1–Mo(s)": [2.73, 2.83, 2.9, 3.13], "Cl2–Mo(s)": [2.42], "N4–Mo(s)": [2.13], "O7–Mo(s)": [1.93], "O8–Mo(s)": [2.04]}, "own_bonds_Å": {"Mo1–Cl3": 2.36, "Mo1–N4": 2.15, "N4–H5": 1.02, "N4–H6": 1.03, "Mo1–O7": 1.92, "Mo1–O8": 1.79}, "bader_charge_e": -1.67, "bader_charges_e": {"Mo1": 1.72, "Cl2": -0.58, "Cl3": -0.53, "N4": -1.18, "H5": 0.38, "H6": 0.38, "O7": -0.95, "O8": -0.9}, "work_function_eV": {"clean": 4.15, "with_it": 5.33}, "d_band_centre_of_the_bonded_atoms_when_clean_eV": -0.3, "largest_move_of_a_slab_atom_Å": 0.23, "wavenumbers_cm-1": "73i 66 80 94 124 148 167 183 228 262 297 331 414 435 467 517 587 645 712 740 782 1497 3357 3432", "structure_Å": "Mo1 0.00 0.00 1.80; Cl2 2.31 2.14 1.95; Cl3 0.24 0.21 4.15; N4 -1.21 1.77 1.96; H5 -0.73 2.59 2.35; H6 -2.02 1.58 2.56; O7 1.57 -1.10 1.79; O8 -1.35 -1.17 1.74; Mo(s) 1.57 1.68 -0.31; Mo(s) -1.43 -1.25 -0.29; Mo(s) 1.47 -1.25 -0.13; Mo(s) -1.34 1.66 -0.16"}}, "run_times": ["a search for a fragment's poses with the learned potential PET-MAD (116 atoms): 1,231 s on 16 vCPUs (Intel Xeon).", "a search for a step's saddles with the learned potential PET-MAD (116 atoms): 3,264 s on 16 vCPUs (Intel Xeon).", "rev-vdW-DF2 search for a saddle and its ends in our DFT code, with the learned potential PET-MAD choosing the steps (116 atoms): 1,440 s on 16 vCPUs (AMD EPYC).", "rev-vdW-DF2 relaxation of a slab in our DFT code (108 atoms): 56 s on 16 vCPUs (AMD EPYC).", "rev-vdW-DF2 single point on a slab in our DFT code, with a search for lower electronic states, 3 runs (108 to 116 atoms): 31 to 1,487 s each on 16 vCPUs (AMD EPYC, Intel Xeon).", "r²SCAN+rVV10 single point on a slab in our DFT code, with a search for lower electronic states, 2 runs (108 to 116 atoms): 227 to 386 s each on 16 vCPUs (AMD EPYC).", "optB88-vdW single point on a slab in our DFT code, with a search for lower electronic states, 2 runs (108 to 116 atoms): 95 to 117 s each on 16 vCPUs (Intel Xeon).", "RPBE single point on a slab in our DFT code, with a search for lower electronic states, 2 runs (108 to 116 atoms): 73 to 122 s each on 16 vCPUs (AMD EPYC, Intel Xeon).", "searches for saddles and their ends with a learned potential, and not DFT (116 atoms): 27 s on one shared H100.", "rev-vdW-DF2 force constants of an adsorbate by finite differences in our DFT code, 2 runs (116 atoms): 688 to 1,634 s each on 16 vCPUs (AMD EPYC, Intel Xeon)."]}